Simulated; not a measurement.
{"formula": "Bi2Fe2Ga2O9", "space_group": "Pbam", "property": "effective masses", "method": {"name": "r²SCAN+U without spin–orbit coupling or phonons, as the bare bands' conductivity masses, averaged over each edge's carriers at 300 K", "program": "The DFT code and BoltzTraP2 26.3.1"}, "notes": ["A carrier's mass is the harmonic mean over directions.", "The distance to the next band is the least at one k-point, among the states within 0.1 eV of the edge.", "The moments are held in their order, which a real crystal may have lost at 300 K. Another order, even of nearly the same energy, can halve or double a heavy mass.", "Values are capped at 50 mₑ. A heavier mass is only rough, and the interpolation's noise can make it far too light.", "These masses can depend strongly on the U, and with the same U two codes differed by a quarter in one of our tests. Real carriers in such a crystal may hop as small polarons, which are left out.", "Coordinates of k are in the reciprocal axes of the conventional cell.", "The remaining notes are on the crystal's structure and ground state.", "In our tests on oxides, the gap in r²SCAN with a U missed measured ones by 0.5 eV on average, and was about as often too wide as too narrow.", "r²SCAN+U can choose the wrong magnetic order, or give one to a crystal that really has none."], "caution": "Some of these results are doubtful; see the notes after them.", "structure": {"cell": {"a": 8.045, "b": 8.4, "c": 5.966}, "sites": [["Bi", "4g", 0.1801, 0.3235, 0], ["Fe", "4e", 0, 0, 0.2591], ["Ga", "4h", 0.1469, 0.6617, 0.5], ["O", "2d", 0, 0.5, 0.5], ["O", "4g", 0.1522, 0.0654, 0], ["O", "4h", 0.1357, 0.0938, 0.5], ["O", "8i", 0.1281, 0.7891, 0.2441]], "relaxed_in": "r²SCAN+U (U = 2.5 eV on Fe)", "starting_structure": "a calculated one from the Open Quantum Materials Database"}, "values": {"electron_mass_mₑ": 4.8, "electron_masses_by_direction_mₑ": {"along c": 1.6, "along a": "over 50", "along b": "over 50"}, "electron_density_of_states_mass_mₑ": 7.1, "effective_density_of_conduction_states_at_300_K_per_cm3": 4.7e+20, "conduction_bottom_at": "Γ", "distance_to_the_next_conduction_band_of_its_spin_eV": 0.16, "hole_mass_mₑ": 2.0, "hole_masses_by_direction_mₑ": {"along c": 0.68, "along b": "over 50", "along a": "over 50"}, "hole_density_of_states_mass_mₑ": 7.2, "effective_density_of_valence_states_at_300_K_per_cm3": 4.8e+20, "valence_top_at": "zone-boundary point k = (0, 0.5, 0)", "distance_to_the_next_valence_band_of_its_spin_eV": 0.37}, "ground_state": {"method": "r²SCAN+U", "program": "dft", "energy_above_hull_meV_per_atom": 8, "magnetic_order": "antiferromagnetic"}, "notes_on_the_results": {"notes": ["Electrons, whose edge lies at Γ: 1.65 mₑ along c, 100 along a and 170 along b, with a harmonic mean of 4.82. Their density-of-states mass, with all bands and valleys, is 7.10 mₑ. At the edge's own wavevector, the next band of its spin lies 0.21 eV higher. Among the states within 0.1 eV of the edge, that vertical distance falls to about 0.16 eV.", "Holes, whose edge lies at the zone-boundary point k = (0, 0.5, 0): 0.68 mₑ along c, 580 along b and 680 along a, with a harmonic mean of 2.02. Their density-of-states mass, with all bands and valleys, is 7.19 mₑ. At the edge's own wavevector, the next band of its spin lies 0.44 eV lower. Among the states within 0.1 eV of the edge, that vertical distance falls to about 0.37 eV.", "The remaining notes are on the crystal's structure and ground state.", "In rougher runs, whose k-points may differ, another magnetic order lies only 2.8 meV per Fe above the one that is given, and has a gap in r²SCAN+U that is about 0.4 eV wider."], "on_the_method": {"known_error": "We have no test on magnets or on bands as narrow as its electrons', whose masses depend strongly on the functional and the U, and whose real carriers often hop as small polarons."}}, "run_times": {"this_property": ["r²SCAN+U single point with band energies, 6 runs (30 atoms, 120 k-points, spin-polarised): from 30 s (bands at 1 k-point) to 2.5 min (bands at 320 k-points) on 16 vCPUs, summing to 10 min.", "BoltzTraP2, band interpolation and Boltzmann transport (30 atoms, 14 bands, 482 irreducible k-points): 7 s on 4 vCPUs (AMD EPYC).", "Together these used 2.8 vCPU-hours."]}}